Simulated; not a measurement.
{"formula": "Ca2NpO5", "space_group": "C2/c", "property": "Mössbauer parameters", "of": {"nucleus": "237Np"}, "method": {"name": "r²SCAN", "program": "dft", "known_error": "In our tests its isomer shifts missed 6 measured ones by 6 mm/s on average, of a range of 92."}, "notes": ["The parameters are for atoms at rest. They are calculated with harder PAW data than usual. Velocities are for the γ ray of 59.54 keV. They are calculated without the U, on the structure and in the magnetic order that r²SCAN+U gave. The coupling is eQVzz, for the ground level's tabulated quadrupole moment Q of +3886 mb (Stone, IAEA, INDC(NDS)-0833, 2021).", "The isomer shift is against NpAl₂, from the density at the nucleus by a straight line that is fitted to the measured shifts of 6 sites. So few sites, of which only one is in a metal, make the known error itself unsure. The one of Np(VI) was missed by 16 mm/s when it was left out of the fit. We haven't compared this nucleus's calculated couplings with measured ones.", "Spin–orbit coupling is left out, which can move the gradients at and beside Np. In our tests it moved some heavy elements' by next to nothing, and Bi's in Bi₂Se₃ by over half.", "The gradients are those of the magnetic state, whose order, uneven filling of the orbitals or slight distortion can give a site a gradient or an asymmetry that the structure's symmetry forbids.", "The line was fitted to shifts from −57 to +35 mm/s, so one outside that range may be further off.", "The remaining notes are on the crystal's structure and ground state.", "The ground state's moments on neptunium are the spins alone, without the orbital moments that spin–orbit coupling brings. The real moments on neptunium, and their order, may be quite different, or they may vanish.", "With spin–orbit coupling a gap in r²SCAN+U is usually too narrow, so it needn't be nearer the real one than the gap without.", "r²SCAN+U can choose the wrong magnetic order, or give one to a crystal that really has none."], "caution": "The crystal's structure or ground state is in some doubt; see the notes after the results.", "structure": {"cell": {"a": 11.899, "b": 5.605, "c": 7.928, "beta": 114.48}, "sites": [["Ca", "8f", 0.1375, 0.4997, 0.2563], ["Np", "4a", 0, 0, 0], ["O", "4e", 0, 0.1846, 0.25], ["O", "8f", 0.072, 0.3089, 0.9604], ["O", "8f", 0.1668, 0.1393, 0.6438]], "relaxed_in": "r²SCAN+U (U = 1 eV on Np)", "starting_structure": "a calculated one from the Alexandria database"}, "values": {"sites": {"Np": {"isomer_shift_mm_per_s": -61, "quadrupole_coupling_mm_per_s": null}}}, "ground_state": {"method": "r²SCAN+U", "program": "dft", "energy_above_hull_meV_per_atom": 12, "magnetic_order": "antiferromagnetic", "kind_of_order_is_decided_in_this_method": false}, "notes_on_the_results": {"notes": ["At Np the calculation gives a quadrupole coupling eQVzz of −58.49 mm/s, from Vzz = −29.9 at 68° to its shortest bond (to O) and η = 0.37, with Vzz in 10²¹ V/m².", "No quadrupole coupling is given as a value, since the f shell may be partly filled, and this calculation can't be relied on for which of its orbitals are filled.", "No hyperfine field is given, since at Np it usually comes mostly from the 5f electrons' orbital moment, which needs spin–orbit coupling.", "The remaining notes are on the crystal's structure and ground state.", "Another structure of this formula, one built by analogy in space group P2_1/c, lies 12 meV per atom below the crystal.", "The magnetic order is undecided, since the lowest states are too close to rank with confidence.", "The gap depends on the order: in r²SCAN+U and on the same k-points, another state, with a net moment of 1.0 μB per formula unit, has a gap that is 0.17 eV narrower.", "The electrons with a U may settle in several states, and this is the lowest that a search found in this cell."]}, "run_times": {"this_property": ["r²SCAN single point, 2 runs (16 atoms, spin-polarised): 20 s (45 k-points) and 81 s (200 k-points) on 16 vCPUs (Intel Xeon).", "r²SCAN single point with electric field gradients (16 atoms, 200 k-points, spin-polarised, 800 eV cutoff): 3.0 min on 16 vCPUs (Intel Xeon).", "Together these used 76 vCPU-minutes."]}}